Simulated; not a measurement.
{"formula": "CuHf4N3", "space_group": "R-3m", "property": "band gap", "method": {"name": "HSE06, without phonons or spin–orbit coupling, but for the values that name the coupling", "program": "dft", "known_error": "In our tests HSE06 closed several narrow gaps, of up to 0.3 eV, and an optical one of 0.75 eV. A zero can also be false where the real crystal has a lower symmetry."}, "notes": ["The calculation keeps the crystal's symmetry, so it could miss a gap that needs orbitals or charges to order, or atoms to pair."], "values": {"band_gap_eV": 0.0, "band_gap_with_spin_orbit_eV": 0.0}, "structure": {"cell": {"a": 3.202, "c": 35.605}, "sites": [["Cu", "3a", 0, 0, 0], ["Hf", "6c", 0, 0, 0.1288], ["Hf", "6c", 0, 0, 0.3905], ["N", "3b", 0, 0, 0.5], ["N", "6c", 0, 0, 0.2394]], "relaxed_in": "r²SCAN", "starting_structure": "a calculated one, made by putting other elements into a structure from the Materials Project or the Crystallography Open Database and relaxing it with the learned potential PET-OMat"}, "ground_state": {"method": "r²SCAN", "program": "dft", "energy_above_hull_meV_per_atom": 85, "band_gap_eV": 0.0, "band_gap_with_spin_orbit_eV": 0.0, "magnetic_order": "none"}, "notes_on_the_results": {"notes": ["When HSE06 is made self-consistent with spin–orbit coupling, any gap is still under 0.05 eV."]}, "run_times": {"this_property": ["HSE06 single point with band energies (8 atoms, 169 k-points, bands at 11 k-points): 2.2 min on 16 vCPUs (AMD EPYC).", "HSE06 single point (8 atoms, 169 k-points): 28 s on 16 vCPUs (AMD EPYC).", "HSE06+SOC single point with band energies (8 atoms, 169 k-points, bands at 2 k-points): 2.6 min on 32 vCPUs (AMD EPYC).", "Together these used 2.1 vCPU-hours."]}}